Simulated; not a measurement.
{"formula": "Mn3Ta2O8", "space_group": "I4_1/a", "property": "relaxed structure and ground state", "method": {"name": "HSEsol", "program": "dft", "in_general": "The crystal is relaxed with density functional theory in a plane-wave PAW code, using HSEsol, a hybrid of PBEsol with a quarter of exact exchange at short range, with spin. DFT starts from a learned potential's guess (PET-MAD or PET-OMat) where that lies near the starting structure, and from the starting structure too where the guess goes far. A few collinear magnetic orders are tried wherever a moment survives, and the relaxation keeps the starting symmetry unless such an order lowers it. All this is at 0 K, for perfectly ordered crystals, without zero-point energy, spin–orbit coupling, a Hubbard U or long-range dispersion forces. Here r²SCAN relaxes each crystal first and searches its magnetic orders. HSEsol then relaxes it again on a coarser k-mesh, and its energy is corrected to the usual mesh by the change that r²SCAN shows between the two. In HSE06, where we tested it, that leaves an error of about 2 meV per atom in an insulator, and up to 20 in a metal. Where both functionals give a crystal no moments and a gap of over 0.15 eV, and r²SCAN shows that the coarser mesh displaces its structure, that is corrected in the same way.", "caveats": ["HSEsol keeps HSE06's screening length, which HSE06's authors chose partly by its agreement with 13 solids' measured band gaps, and this crystal may have been among them."]}, "values": {"volume_Å3_per_atom": 11.68, "density_g_per_cm3": 7.16, "formation_energy_eV_per_atom": -2.572, "band_gap_eV": 3.72, "least_direct_gap_eV": 3.73, "magnetic_order": "antiferromagnetic", "net_spin_moment_μB_per_formula_unit": 0.0, "largest_atomic_spin_moment_μB": 4.24}, "structure": {"origin_choice": 2, "cell": {"a": 11.165, "c": 9.743}, "sites": [["Mn", "4a", 0, 0.25, 0.125], ["Mn", "4b", 0, 0.25, 0.625], ["Mn", "16f", 0.1131, 0.0419, 0.4099], ["Ta", "16f", 0.0745, 0.0537, 0.8697], ["O", "16f", 0.0377, 0.397, 0.0207], ["O", "16f", 0.0507, 0.3776, 0.4691], ["O", "16f", 0.0657, 0.4481, 0.7545], ["O", "16f", 0.1741, 0.4598, 0.2484]], "relaxed_in": "HSEsol", "starting_structure": "a measured one from the Crystallography Open Database", "before_relaxation": {"space_group": "I4_1/a", "origin_choice": 2, "cell": {"a": 11.213, "c": 9.772}, "sites": [["Mn", "4a", 0, 0.25, 0.125], ["Mn", "4b", 0, 0.25, 0.625], ["Mn", "16f", 0.1206, 0.0479, 0.4031], ["Ta", "16f", 0.0776, 0.0562, 0.8703], ["O", "16f", 0.0371, 0.3971, 0.0187], ["O", "16f", 0.0491, 0.379, 0.4598], ["O", "16f", 0.0589, 0.4478, 0.7507], ["O", "16f", 0.1828, 0.4632, 0.2421]]}}, "measured": ["Measured at 100 K: a = 11.213 Å and c = 9.772 Å (Rickert et al., Inorganic Chemistry, 2015; COD 4343261). The relaxed volume is 1.1% smaller. In the measured cell, the relaxed fractional coordinates put every atom within 0.13 Å of its measured place."], "notes_on_the_results": {"notes": ["Relaxed Mn₃Ta₂O₈: space group I4_1/a, 52 atoms in the primitive cell, 11.68 Å³ per atom, 7.16 g/cm³", "Neighbours: Mn1 has 4 O at 1.98 Å [MnO₄ tetrahedron, angles 105 to 118°]. Mn2 has 8 O (4 at 2.16 and 4 at 2.65 Å). Mn3 has 7 O at 1.99 to 2.83 Å. Ta has 6 O at 1.91 to 2.09 Å [TaO₆ octahedron, angles 74 to 107°]. O1 has 2 Mn at 1.98 and 2.62 Å and 2 Ta at 2.01 and 2.09 Å. O2 has 1 Ta at 1.93 Å and 3 Mn (1 at 2.12, 1 at 2.16 and 1 at 2.29 Å). O3 has 1 Ta at 1.93 Å and 3 Mn (1 at 1.99, 1 at 2.03 and 1 at 2.65 Å). O4 has 2 Ta at 1.91 and 2.00 Å (151° apart) and 2 Mn at 2.54 and 2.83 Å. The shortest Mn–Mn distance is 3.21 Å, Ta–Ta 3.26 Å and Mn–Ta 3.30 Å.", "Formation energy: −2.572 eV per atom, from antiferromagnetic δ-Mn (space group Im-3m, not its usual form), bcc Ta (space group Im-3m) and O₂ molecules.", "Magnetism: antiferromagnetic, with no net moment. Spins are opposed in all of the Mn3–Mn3 pairs at 3.21 Å and in all at 3.32 Å. The moments within atomic spheres, whose radii are about 0.4 of each atom's shortest bond and so grow with it, are Mn1 ±3.93, Mn2 ±4.24, Mn3 ±4.02, O1 ±0.04 μB. r²SCAN searched the magnetic orders from 53 collinear starts, and its best with opposed spins was then relaxed in HSEsol, as were parallel spins. In HSEsol it lies 31 meV per Mn below them. In r²SCAN itself, the best order with opposed spins lies 36 meV per Mn below parallel spins.", "r²SCAN had relaxed the crystal to 11.89 Å³ per atom.", "Band gap (HSEsol): 3.72 eV, indirect, from the zone-boundary point k = (0.5, 0.5, 0.5) to Γ. The least direct gap is 3.73 eV, at Γ. On this structure r²SCAN's gap is 2.34 eV, and direct. Here k is in the reciprocal axes of the conventional cell."]}, "run_times": {"this_calculation": ["The learned potential PET-OMat, first guess at the structure, which DFT may not use (52 atoms): 11 s on 4 vCPUs (Intel Xeon).", "r²SCAN single point, 59 runs (52 atoms, spin-polarised): from 9 s (16 k-points, light settings) to 3.4 min (4×4×4 k-mesh) on 16 vCPUs, summing to 30 min.", "r²SCAN single point, 2 runs (52 atoms, 2×2×2 k-mesh, spin-polarised): 25 to 39 s each on 4 vCPUs (Intel Xeon).", "r²SCAN relaxation, 3 runs (52 atoms, 3×3×3 k-mesh, spin-polarised): from 30 s (7 steps) to 3.0 min (10 steps) on 16 vCPUs, summing to 4.5 min.", "HSEsol single point, 4 runs (52 atoms, 2×2×2 k-mesh, spin-polarised): 3.1 to 6.0 min each on 32 vCPUs, summing to 17 min.", "PBEsol+U single point, 2 runs (52 atoms, 4 k-points, spin-polarised): 1.7 to 2.0 min each on 4 vCPUs (Intel Xeon).", "HSEsol relaxation, 2 runs (52 atoms, 2×2×2 k-mesh, spin-polarised, 7 steps): 13 to 47 min each on 32 vCPUs.", "r²SCAN single point with band energies, 2 runs (52 atoms, 4×4×4 k-mesh, spin-polarised): 65 s (bands at 28 k-points) and 74 s (bands at 27 k-points) on 16 vCPUs (AMD EPYC).", "HSEsol single point with band energies (52 atoms, 16 k-points, bands at 2 k-points, spin-polarised): 5.7 min on 32 vCPUs (AMD EPYC).", "Together these used 54 vCPU-hours."]}}